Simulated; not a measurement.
{"formula": "K2BaAm2O7", "space_group": "I4/mmm", "property": "magnetic ground state among collinear orders", "method": {"name": "r²SCAN", "program": "dft", "known_error": "On compounds of Ce, Yb and the actinides in our tests, it told rightly whether a magnet has a net moment or is an antiferromagnet in 29 of 41, and gave moments to 30 of 43 that have no magnetic order."}, "notes": ["The moments are spins alone, and a site's is that within a sphere whose radius is about 0.4 of its atom's shortest bond.", "A label such as O2 counts that element's sites, in the structure's order.", "The values with spin–orbit coupling rest on a further run, with no atom moved and the spins started along c. All the others leave it out.", "Nearly all the compounds of Am from which the hull is built are copies of like elements' compounds, so a missing competing phase is likelier than usual.", "A partly filled 5f shell has several states in r²SCAN, and a calculation can end in one that is up to 0.1 eV per atom above the lowest, with another gap and another ranking of the magnetic orders. In our tests against measurement, r²SCAN bound trivalent americium too weakly, by about 0.8 eV for each Am atom, and tetravalent by 0.4. So it can make americium divalent where it really isn't.", "The moments on americium are the spins alone, without the orbital moment, which opposes the spin and is usually as large or larger. The real moments on americium, and their order, may be quite different, or they may vanish.", "The fillings of the 5f orbitals in these states weren't compared, so some of the difference between them may not be a coupling of the spins.", "r²SCAN puts the filled 5f levels of americium too high and the empty ones too low, so the real gap may be much wider than r²SCAN's, as it was by 1.5 to 2 eV in our tests of three dioxides.", "With spin–orbit coupling a gap in r²SCAN is usually too narrow, so it needn't be nearer the real one than the gap without."], "caution": "Some of these results are doubtful; see the notes after them.", "values": {"magnetic_order": "antiferromagnetic", "kind_of_order_is_decided_in_this_method": true, "net_moment_μB_per_formula_unit": 0.0, "site_moments_μB": {"Am": [3.78, -3.78], "O2": [0.16, -0.16]}, "with_spin_orbit": {"sizes_of_spin_moments_μB": {"Am": 3.57, "O": {"from": 0.0, "to": 0.14}}}, "without_it_on_the_same_k_points": {"sizes_of_spin_moments_μB": {"Am": 3.78, "O": {"from": 0.0, "to": 0.16}}}, "list_of_orders": [{"order": "the ground state's order (spins opposed in all of the Am–Am pairs at 4.32 Å and half at 7.28 Å)", "energy_meV_per_magnetic_atom": -53}, {"order": "spins opposed in 3/5 of the Am–Am pairs at 4.32 Å and half at 7.28 Å", "energy_meV_per_magnetic_atom": -48}, {"order": "spins opposed in 1/5 of the Am–Am pairs at 4.32 Å and none at 7.28 Å", "energy_meV_per_magnetic_atom": -39}, {"order": "spins opposed in 1/5 of the Am–Am pairs at 4.32 Å and all at 7.28 Å", "energy_meV_per_magnetic_atom": -39}, {"order": "parallel spins", "energy_meV_per_magnetic_atom": 0}]}, "structure": {"cell": {"a": 4.316, "c": 21.845}, "sites": [["K", "4e", 0, 0, 0.1908], ["Ba", "2a", 0, 0, 0], ["Am", "4e", 0, 0, 0.4014], ["O", "2b", 0, 0, 0.5], ["O", "4e", 0, 0, 0.3118], ["O", "8g", 0, 0.5, 0.0912]], "relaxed_in": "r²SCAN", "starting_structure": "a guess, made by putting other elements into another crystal's structure, with its cell estimated from like compounds, by learned potentials and a fit to DFT's volumes"}, "ground_state": {"method": "r²SCAN", "program": "dft", "energy_above_hull_meV_per_atom": 0}, "notes_on_the_results": {"notes": ["By their coarse meshes of k-points, the list's energies can be several meV off.", "Spins are opposed in all of the Am–Am pairs at 4.31 Å and in none at 6.10 Å. The pairs that O bridges at over 140° are Am–O–Am at 4.31 Å (171 to 180°), all opposed.", "This is the lowest state found from eight collinear starts. The list's distances and energies, per Am, are from rougher runs with fewer k-points, on the structure relaxed from parallel spins. With the two compared states relaxed and with the full k-points, this state lies 57 meV per Am below parallel spins. The list leaves out further states, from −17.9 up."]}}